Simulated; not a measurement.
{"formula": "MgTe", "space_group": "P6_3mc", "property": "relaxed structure and ground state", "method": {"name": "vdW-DF3-opt2", "program": "VASP 6.6.1", "in_general": "The crystal is relaxed with density functional theory in VASP, a plane-wave PAW code, using vdW-DF3-opt2, a nonlocal van der Waals functional, with spin. DFT starts from a learned potential's guess (PET-MAD or PET-OMat) where that lies near the starting structure, and from the starting structure too where the guess goes far. A few collinear magnetic orders are tried wherever a moment survives, and the relaxation keeps the starting symmetry unless such an order lowers it. All this is at 0 K, for perfectly ordered crystals, without zero-point energy, spin–orbit coupling or a Hubbard U. VASP gives the energies, forces and stresses, and our own optimiser moves the atoms and the cell, with the stress corrected for the finite cutoff.", "caveats": ["Spin–orbit coupling, which is left out, may narrow this gap. In our tests on 257 tellurides, pooled over methods from PBE and r²SCAN to hybrids and G₀W₀, it took 0.2 eV off the gap in the median, and up to 0.6."]}, "values": {"volume_Å3_per_atom": 33.82, "density_g_per_cm3": 3.73, "formation_energy_eV_per_atom": -0.869, "band_gap_eV": 2.34, "least_direct_gap_eV": 2.34, "magnetic_order": "none"}, "structure": {"cell": {"a": 4.582, "c": 7.44}, "sites": [["Mg", "2b", "1/3", "2/3", 0], ["Te", "2b", "1/3", "2/3", 0.3767]], "relaxed_in": "vdW-DF3-opt2", "starting_structure": "a measured one from the Crystallography Open Database", "before_relaxation": {"space_group": "P6_3mc", "cell": {"a": 4.54, "c": 7.395}, "sites": [["Mg", "2b", "1/3", "2/3", 0], ["Te", "2b", "1/3", "2/3", 0.37]]}}, "measured": ["Measured at an unlisted temperature: a = 4.540 Å and c = 7.395 Å (Klemm and Wahl, Zeitschrift für anorganische und allgemeine Chemie 266, 289, 1951; COD 1538744). The relaxed volume is 2.5% larger. In the measured cell, the relaxed fractional coordinates put every atom within 0.03 Å of its measured place."], "notes_on_the_results": {"notes": ["Relaxed MgTe: space group P6_3mc, 4 atoms in the primitive cell, 33.82 Å³ per atom, 3.73 g/cm³", "Neighbours: Mg has 4 Te at 2.80 Å [MgTe₄ tetrahedron]. Te has 4 Mg at 2.80 Å.", "Formation energy: −0.869 eV per atom, from hcp Mg (space group P6_3/mmc) and trigonal Te (space group P3_121).", "Magnetism: no moments survive from a start with parallel spins.", "Band gap (vdW-DF3-opt2): 2.34 eV, direct, at Γ. Spin–orbit coupling, which is left out, may narrow this gap. In our tests on 257 tellurides, pooled over methods from PBE and r²SCAN to hybrids and G₀W₀, it took 0.2 eV off the gap in the median, and up to 0.6."]}, "run_times": {"this_calculation": ["VASP, vdW-DF3-opt2 single point, 2 runs (4 atoms): 17 s (196 k-points) and 23 s (48 k-points, spin-polarised, light settings) on 16 vCPUs.", "The learned potential PET-OMat, finite-difference Hessian to precondition DFT's relaxation (4 atoms): 9 s on 4 vCPUs (Intel Xeon).", "VASP, vdW-DF3-opt2 relaxation (4 atoms, 48 k-points, 3 steps): 41 s on 16 vCPUs (Intel Xeon).", "VASP, vdW-DF3-opt2 single point with band energies (4 atoms, 75 k-points, bands at 63 k-points): 36 s on 16 vCPUs (AMD EPYC).", "Together these used 32 vCPU-minutes."]}}